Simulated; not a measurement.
{"formula": "CeO2", "space_group": "Fm-3m", "property": "the elastic constants, and the bulk, shear and Young's moduli", "method": {"name": "small strains, starting from the crystal as relaxed in r²SCAN", "program": "our DFT code", "run_in": "r²SCAN", "as_run": ["Our DFT code strained the relaxed crystal, in r²SCAN."], "in_general": "The cell is strained slightly along each independent direction, its atoms are relaxed, and the elastic constants are read from the stresses, in the ground state's own method and magnetic order. The moduli are Hill's means for a dense polycrystal at 0 K. They say how a perfect crystal gives at first, and nothing of when it yields or breaks. Our DFT code, VASP or ABINIT gives the forces and stresses, and our own scripts fit the constants to them. Outside our DFT code they also relax the atoms, and they correct VASP's stress for its cutoff."}, "notes": ["Our DFT code strained the relaxed crystal, in r²SCAN."], "values": {"bulk_modulus_in_GPa": 192, "shear_modulus_in_GPa": 78, "Young's_modulus_in_GPa": 206}, "structure": {"cell": {"a": 5.438}, "sites": [["Ce", "4a", 0, 0, 0], ["O", "8c", 0.25, 0.25, 0.25]], "relaxed_in": "r²SCAN", "starting_structure": "a measured one from the Crystallography Open Database"}, "notes_on_the_results": {"notes": ["Elastic constants in GPa (atoms relaxed under strains of about 1%): C₁₁ = 364, C₁₂ = 106, C₄₄ = 55.2.", "A polycrystal, by Hill's mean: bulk modulus 192 GPa, shear modulus 78.2 GPa, Young's modulus 206 GPa, Poisson's ratio 0.32."]}, "run_times": {"this_calculation": ["Our DFT code, r²SCAN relaxation in a fixed cell for the elastic constants, 2 runs (3 atoms, 432 k-points, 3 steps): 18 s each on 4 vCPUs (Intel Xeon)."]}}